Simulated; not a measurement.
{"formula": "MnAl12", "space_group": "Im-3", "property": "core-level shift in X-ray photoemission", "of": {"line": "Al 2p", "reference": "aluminium, in space group 225"}, "method": {"name": "r²SCAN without spin–orbit coupling, with a core electron lifted to the Fermi level on one atom in a supercell of 52 atoms, and the valence electrons relaxed (ΔSCF). Our own script subtracts the reference crystal's result", "program": "VASP 6.6.1", "known_error": "Our only tests on magnets were ten lines of Fe, Co, Ni, NiO, Co₃Sn₂S₂, CuBi₂O₄ and VN (to which r²SCAN gives moments), of which divalent Cu's lay 1.5 eV below the measured one, and the others from 0.7 below to 0.4 above, while in ionic oxides without moments most lines were about 1 eV too high."}, "notes": ["The spins were started in the crystal's antiferromagnetic order. The reference, aluminium, is calculated with no moments allowed, so any shift includes what the moments themselves do.", "A positive shift is a higher binding energy than the reference's. The initial-state part is from the level's depth in the ground state, and the screening part is positive where the hole is screened less well than in the reference. Satellites, vibrations and surfaces are left out.", "The level's depth is from the crystal's own cell, and the screening part from two runs of the supercell with the same settings, with the hole and without. There the hole's atom is a species of its own, and the others may have softer PAW files.", "The reference was calculated at its measured structure.", "The remaining notes are on the crystal's structure and ground state.", "r²SCAN can give a metal moments that are too large, or that the real one lacks, and can choose the wrong order."], "structure": {"cell": {"a": 7.457}, "sites": [["Mn", "2a", 0, 0, 0], ["Al", "24g", 0, 0.1868, 0.3042]], "relaxed_in": "r²SCAN", "starting_structure": "a calculated one from the Materials Project"}, "values": {"binding_energy_from_the_fermi_level_eV": 72.38, "binding_energy_shift_eV": -0.32, "initial_state_part_eV": -0.34, "screening_part_eV": 0.03, "counted_from": "the Fermi level", "reference_counted_from": "the Fermi level"}, "ground_state": {"method": "r²SCAN", "program": "our DFT code", "energy_above_hull_meV_per_atom": 3, "magnetic_order": "antiferromagnetic"}, "run_times": {"this_property": ["VASP, r²SCAN ground state with its core levels, 2 runs: 12 s (1 atom, 23×23×23 k-mesh) and 5.9 min (26 atoms, 250 k-points, spin-polarised) on 16 vCPUs.", "VASP, r²SCAN ΔSCF core-level binding energy from a ground state and a core-hole run, 2 runs: 77 s (27 atoms, 4×4×4 k-mesh) and 10 min (52 atoms, 3×3×3 k-mesh, spin-polarised) on 16 vCPUs (AMD EPYC).", "Together these used 4.7 vCPU-hours.", "Its runs, timed or not, include those on its reference."]}}